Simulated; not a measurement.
{"material": "amorphous Hf₅₂Si₄₈ oxynitride with 50% N", "nominal_atomic_percent": {"Hf": 20.0, "N": 30.77, "O": 30.77, "Si": 18.46}, "how_its_cells_were_made": "The learned potential PET-MAD-S 1.6 cooled 6 melts of about 104 atoms (starting temperature 4100 to 4400 K) at 91 to 98 K/ps, with its pressure corrected to DFT's, to 45% of their starting temperature, and then to 300 K in a few ps. VASP, in r²SCAN+rVV10 without spin, then relaxed each glass's atoms and volume at 0 K. Springs kept the hot anions from pairing. So fast a quench leaves more disorder than a real glass has, and the composition may really crystallise or unmix.", "cell": "Number 5 of 6. One cell's values scatter about the glass's.", "atoms_in_the_cell": {"Hf": 21, "N": 32, "O": 32, "Si": 19}, "structure": {"method": "A learned potential's quench, last relaxed in r²SCAN+rVV10 by our DFT code.", "cubic_cell_side_angstrom": 10.914, "positions_angstrom": {"Hf": [[6.83, 8.43, 10.54], [8.67, 9.53, 5.99], [1.34, 4.08, 3.88], [1.29, 2.95, 9.58], [7.06, 4.15, 5.49], [10.21, 0.66, 4.11], [10.71, 6.25, 6.45], [7.41, 6.79, 7.54], [7.36, 2.31, 2.83], [5.11, 6.87, 1.69], [10.16, 9.97, 0.6], [3.9, 4.02, 1.37], [8.58, 3.91, 8.53], [7.11, 9.93, 2.9], [0.26, 2.38, 6.65], [7.51, 6.65, 3.62], [7.48, 0.76, 10.28], [2.0, 1.22, 1.57], [2.95, 0.37, 7.27], [5.49, 8.41, 5.32], [3.37, 9.82, 10.34]], "N": [[8.45, 7.29, 9.66], [4.68, 5.2, 2.93], [7.03, 6.64, 1.04], [5.95, 7.92, 3.3], [3.85, 7.78, 6.39], [4.59, 2.77, 7.86], [9.72, 0.63, 6.33], [6.89, 6.43, 5.51], [8.33, 0.54, 3.59], [4.25, 5.7, 0.18], [5.82, 10.32, 4.45], [1.08, 1.05, 8.38], [6.72, 0.56, 1.47], [2.92, 7.38, 9.3], [0.02, 9.65, 4.37], [6.52, 2.33, 4.68], [8.51, 8.56, 4.01], [6.78, 4.69, 7.75], [1.44, 7.39, 6.66], [10.39, 9.48, 9.5], [9.36, 0.79, 0.05], [6.99, 0.47, 6.67], [9.43, 8.07, 7.17], [2.34, 3.13, 2.26], [5.8, 1.99, 10.37], [2.24, 9.6, 8.38], [6.9, 8.77, 6.82], [6.74, 10.08, 9.28], [1.51, 10.45, 10.88], [0.56, 2.48, 0.37], [4.87, 4.3, 5.9], [2.6, 5.7, 4.66]], "O": [[8.2, 1.82, 8.59], [3.27, 2.82, 10.37], [1.59, 4.93, 9.67], [9.1, 5.52, 7.44], [1.22, 6.97, 0.45], [9.68, 6.06, 0.92], [4.14, 5.34, 8.35], [5.77, 7.18, 9.13], [0.61, 5.43, 2.61], [10.67, 8.04, 2.23], [3.92, 0.5, 0.96], [2.33, 2.44, 6.72], [3.85, 0.57, 9.24], [8.25, 9.29, 0.89], [5.33, 2.66, 1.96], [8.26, 4.58, 10.34], [4.38, 1.29, 5.77], [0.38, 4.39, 5.88], [8.57, 2.99, 6.44], [2.41, 8.36, 4.14], [3.24, 3.29, 4.58], [10.34, 6.83, 4.58], [7.71, 4.52, 3.63], [9.16, 2.79, 2.01], [4.7, 10.11, 7.28], [0.16, 6.9, 8.93], [4.87, 8.64, 0.43], [10.84, 0.69, 2.08], [10.58, 3.38, 8.33], [2.15, 10.84, 3.11], [0.34, 2.31, 4.53], [2.11, 10.54, 5.7]], "Si": [[3.84, 2.82, 6.11], [8.32, 6.08, 0.05], [8.36, 1.43, 6.97], [10.1, 1.89, 1.07], [10.17, 8.26, 3.8], [2.65, 8.07, 7.67], [4.43, 2.11, 9.41], [6.25, 10.11, 7.66], [4.0, 4.81, 4.44], [5.15, 4.36, 7.63], [5.93, 0.86, 5.29], [1.75, 9.84, 4.3], [9.83, 8.01, 8.85], [0.14, 6.54, 1.58], [1.49, 6.5, 9.83], [5.33, 1.34, 0.99], [2.56, 7.22, 5.36], [0.9, 10.44, 9.18], [4.35, 6.38, 9.57]]}}, "density": {"method": "The volume that VASP's r²SCAN+rVV10 gave after the learned potential's quench.", "known_error": "It was 4% from the measured density (root mean square) in 45 oxide glasses and dense films.", "g_per_cm3": 6.7}, "thermal_conductivity": {"method": "Calculated by the harmonic theory of Allen and Feldman, in r²SCAN+rVV10 without spin, by our plane-wave PAW DFT code. That relaxed the cell's atoms again at its volume, to 0.003 eV/Å, and found its force constants by perturbation theory, at 500 eV and Γ. They were interpolated to 4×4×4 wavevectors, with the long-ranged forces of the Born charges. A mode's diffusivity sums its couplings to the others by the heat flux, and we gave that sum's delta function a Gaussian's standard deviation of 1.3 meV, which is four spacings of the lower half of the modes. The modes have Bose–Einstein statistics, and the structure is frozen at every temperature. Anharmonicity, the long free paths of sound waves, any electrons' heat and a film's interfaces are left out.", "known_error": "It usually reads low, and it failed its check on films. For about 55 bulk oxide glasses at room temperature, it gave a median 0.8 of the measured value, and 0.65 to 1.1 for eight in ten. About a quarter of those were measured as diffusivities, which we multiplied by our own heat capacities. For 19 oxide and nitride films the median was 0.8 too, but that range was 0.5 to 1.6, and it predicted the changes between one laboratory's films no better than assuming none. In–Zn and In–Ga–Zn oxides read 0.45 to 0.75, and no oxide of Hf or Zr could be checked. Other temperatures are nearly unchecked, and the cold values can be much lower still, as Si₃N₄'s was at 100 K.", "at_300_k_w_per_m_k": 0.694, "along_x_y_and_z_at_300_k_w_per_m_k": [0.64, 0.725, 0.718], "by_temperature_w_per_m_k": {"100 K": 0.332, "150 K": 0.459, "200 K": 0.559, "250 K": 0.636, "300 K": 0.694, "400 K": 0.774, "500 K": 0.822, "600 K": 0.852}}, "dielectric_response": {"method": "Perturbation theory in r²SCAN+rVV10 by our DFT code, on a shifted 2×2×2 mesh, with the ions' part from the harmonic modes at Γ. One soft mode can dominate that part in a cell.", "known_error": "These weren't themselves checked against measurements. In 356 oxide cells both constants were a median 2% above those of a method in VASP, whose static constant erred by about 25% against measured oxides. That one was 1.6 to 1.8 times too high for five of nine films with much La or Zr, and only 0.4 to 0.6 of the four highest measured constants, those of Nb₂O₅, SrTa₂O₆, LaLuO₃ and a bismuth borate.", "electronic_dielectric_constant": 4.54, "static_dielectric_constant": 14.7, "mean_born_charges_e": {"Hf": 4.63, "N": -2.77, "O": -2.33, "Si": 3.47}}, "run_times": ["r²SCAN+rVV10 relaxation, perturbation theory with a field and Allen–Feldman sums in our DFT code (104 atoms): 777 s on 16 vCPUs (AMD EPYC)."]}